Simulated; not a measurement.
{"formula": "SrYAl", "space_group": "Cmcm", "property": "magnetic ground state among collinear orders", "method": {"name": "r²SCAN", "program": "dft", "known_error": "On metals with no moment on V to Ni or in an f shell in our tests, it told rightly whether a magnet has a net moment or is an antiferromagnet in 4 of 7, gave moments to 7 of 18 that have no magnetic order, and made weak magnets' moments several times too large. Its competing phases and elements may have used any of our builds. Put on one zero, their energies agreed within 0.13 meV per atom in nine of ten, but about one magnetic run in fifty ended in another state."}, "notes": ["The moments are spins alone, and a site's is that within a sphere whose radius is about 0.4 of its atom's shortest bond.", "The polarisation is averaged over about 0.1 eV.", "r²SCAN can give a metal moments that are too large, or that the real one lacks, and can choose the wrong order."], "caution": "Some of these results are doubtful; see the notes after them.", "values": {"magnetic_order": "ferromagnetic", "kind_of_order_is_decided_in_this_method": false, "net_moment_μB_per_formula_unit": 0.85, "magnetisation_T": 0.093, "site_moments_μB": {"Sr": 0.06, "Y": 0.19}, "spin_polarisation_at_fermi_level_percent": 16, "list_of_orders": [{"order": "parallel spins", "energy_meV_per_magnetic_atom": 0}, {"order": "spins opposed in all of the Y–Y pairs at 9.10 Å", "energy_meV_per_magnetic_atom": 5.8}, {"order": "parallel spins (0.1 μB on Y)", "energy_meV_per_magnetic_atom": 8.2}, {"order": "no moments", "energy_meV_per_magnetic_atom": 34}]}, "structure": {"cell": {"a": 4.415, "b": 23.007, "c": 4.21}, "sites": [["Sr", "4c", 0, 0.1823, 0.25], ["Y", "4c", 0, 0.4364, 0.25], ["Al", "4c", 0, 0.0354, 0.25]], "relaxed_in": "r²SCAN", "starting_structure": "a calculated one from the Alexandria database"}, "ground_state": {"method": "r²SCAN", "program": "dft", "energy_above_hull_meV_per_atom": 74}, "notes_on_the_results": {"notes": ["By their coarse meshes of k-points, the list's energies can be several meV off.", "The magnetic order is undecided, since the lowest states are too close to rank with confidence. One of them has opposed spins and no net moment, and the values are for another.", "This is the lowest state found from ten collinear starts. The list's distances and energies, per Y, are from rougher runs with fewer k-points, on the structure relaxed from parallel spins. With the two compared states relaxed and with the full k-points, the best other state lies 2.7 meV per Y higher. Most of the moment lies outside the spheres of the atoms that count as magnetic, so these energies aren't couplings between those atoms' spins."]}}